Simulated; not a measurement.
{"formula": "KAgFeBr5", "space_group": "C2/c", "property": "band gap", "method": {"name": "HSE06, without phonons or spin–orbit coupling", "program": "dft", "known_error": "In our tests on 44 magnetic insulators of 3d metals, HSE06 missed the measured gap, mostly an edge of absorption, by 0.7 eV on average, and was usually too wide."}, "notes": ["Whether the gap is direct is judged in the zone of the magnetic cell, which is twice as large as the crystal's primitive cell and folds its bands.", "The remaining notes are on the crystal's structure and ground state.", "r²SCAN+U+rVV10 can choose the wrong magnetic order, or give one to a crystal that really has none."], "structure": {"cell": {"a": 9.441, "b": 12.536, "c": 9.173, "beta": 111.28}, "sites": [["K", "4e", 0, 0.3442, 0.25], ["Ag", "4a", 0, 0, 0], ["Fe", "4e", 0, 0.6723, 0.25], ["Br", "4e", 0, 0.0886, 0.25], ["Br", "8f", 0.1304, 0.2197, 0.6301], ["Br", "8f", 0.1694, 0.4353, 0.9497]], "relaxed_in": "r²SCAN+U+rVV10 (U = 2.5 eV on Fe)", "starting_structure": "a calculated one from the Alexandria database"}, "values": {"band_gap_eV": 1.71, "gap_type": "direct", "least_direct_gap_eV": 1.71, "sizes_of_the_largest_moments_within_atomic_spheres_μB": {"Fe": 3.92, "Br": 0.13}}, "ground_state": {"method": "r²SCAN+U+rVV10", "program": "dft", "energy_above_hull_meV_per_atom": 36, "band_gap_eV": 0.88, "magnetic_order": "antiferromagnetic"}, "run_times": {"this_property": ["HSE06 single point with band energies (32 atoms, 6 k-points, bands at 8 k-points, spin-polarised): 2.3 min on 32 vCPUs (Intel Xeon)."]}}